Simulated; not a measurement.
{"formula": "ScAlCl6", "space_group": "C2", "property": "effective masses", "method": {"name": "r²SCAN+rVV10 without spin–orbit coupling or phonons, as the bare bands' conductivity masses, averaged over each edge's carriers at 300 K", "program": "The DFT code and BoltzTraP2 26.3.1"}, "notes": ["The layers lie in the ab plane.", "A carrier's mass is the harmonic mean over directions.", "The distance to the next band is the least at one k-point, among the states within 0.1 eV of the edge.", "Coordinates of k are in the reciprocal axes of the conventional cell.", "The remaining notes are on the crystal's structure and ground state.", "The gap of a halide in r²SCAN+rVV10 is typically 25 to 35% too narrow, by our tests."], "caution": "Some of these results are doubtful; see the notes after them.", "structure": {"cell": {"a": 6.158, "b": 10.659, "c": 6.173, "beta": 109.11}, "sites": [["Sc", "2a", 0, 0, 0], ["Al", "2a", 0, 0.3327, 0], ["Cl", "4c", 0.2193, 0.1758, 0.2354], ["Cl", "4c", 0.2323, 0.3389, 0.7695], ["Cl", "4c", 0.2396, 0.4837, 0.2331]], "relaxed_in": "r²SCAN+rVV10", "starting_structure": "a calculated one from the Open Quantum Materials Database"}, "values": {"electron_mass_mₑ": 6.1, "electron_masses_by_direction_mₑ": {"along b": 4.4, "at 4° from a": 4.5, "at 4° from the normal to the ab plane": 22}, "electron_mass_within_layers_mₑ": 4.5, "electron_density_of_states_mass_mₑ": 11, "effective_density_of_conduction_states_at_300_K_per_cm3": 8.8e+20, "conduction_bottom_at": "near k = (0.67, 0, −0.52)", "distance_to_the_next_conduction_band_eV": 0.11, "hole_mass_mₑ": 2.4, "hole_masses_by_direction_mₑ": {"at 11° from [101]": 1.2, "at 11° from [10−1]": 3.6, "along b": 7.0}, "hole_mass_within_layers_mₑ": 3.9, "hole_density_of_states_mass_mₑ": 3.1, "effective_density_of_valence_states_at_300_K_per_cm3": 1.3e+20, "valence_top_at": "zone-boundary point k = (0, 1, 0)", "distance_to_the_next_valence_band_eV": 0.07}, "ground_state": {"method": "r²SCAN+rVV10", "program": "dft", "energy_above_hull_meV_per_atom": 12, "magnetic_order": "none"}, "notes_on_the_results": {"on_the_method": {"known_error": "We have no test on bands as narrow as its electrons', whose masses depend strongly on the functional, and whose real carriers often hop as small polarons, while in our tests the holes' masses of nine semiconductors were 13% off HSE06's."}}, "run_times": {"this_property": ["r²SCAN+rVV10 single point with band energies, 5 runs (8 atoms, 60 k-points): from 9 s (bands at 303 k-points) to 19 s (bands at 320 k-points) on 16 vCPUs (Intel Xeon), summing to 66 s.", "r²SCAN+rVV10 single point with band energies (8 atoms, 60 k-points, bands at 1 k-point): 8 s on 4 vCPUs (Intel Xeon).", "BoltzTraP2, band interpolation and Boltzmann transport (8 atoms, 8 bands, 611 irreducible k-points): 6 s on 4 vCPUs (AMD EPYC).", "Together these used 19 vCPU-minutes."]}}